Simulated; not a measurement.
{"formula": "C14H10CuN2O8", "space_group": "P-1", "property": "magnetic ordering temperature, exchange couplings and magnons", "method": {"name": "r²SCAN+rVV10 fit to collinear orders' energies, with a classical Monte Carlo", "program": "The DFT code and UppASD 6.0.2", "known_error": "Our tests had too few crystals with such spins to give its error."}, "notes": ["These values belong to the calculated collinear order, which may well not be the real one, and another order would have others.", "The couplings are from the energies of collinear orders, with the relaxed crystal held. 12 runs were made, in cells of up to 70 atoms. The k-meshes have 16 to 24 points.", "This fit gave KCuF₃ five times its measured temperature, so with spins on Cu its temperatures may be far too high.", "The model leaves out anisotropy, which can hold a collinear order against a small gain.", "The Curie–Weiss temperature is much rougher than an ordering temperature, and can have the wrong sign where couplings compete.", "A coupling's neighbours are the number of such pairs that an atom of its first site has, on average.", "With the same couplings, quantum spins S would have mean-field and Curie–Weiss temperatures (S + 1)/S times as large as these classical ones.", "The remaining notes are on the crystal's structure and ground state.", "r²SCAN binds monovalent Cu in oxides too weakly against divalent Cu and the metal, by about 0.1 eV for each Cu atom in our test against measurement. So it makes Cu₂O unstable against CuO and Cu, though the real one is stable.", "Without a U, the gap in r²SCAN+rVV10 of a compound with moments on an open d shell can be several times too narrow.", "r²SCAN+rVV10 can choose the wrong magnetic order, or give one to a crystal that really has none."], "caution": "Some of these results are doubtful; see the notes after them.", "structure": {"cell": {"a": 3.586, "b": 9.893, "c": 10.113, "alpha": 114.38, "beta": 99.92, "gamma": 95.54}, "sites": [["N", "2i", 0.0404, 0.365, 0.6662], ["H", "2i", 0.0022, 0.6208, 0.1275], ["H", "2i", 0.0828, 0.3429, 0.4574], ["H", "2i", 0.2092, 0.4728, 0.713], ["H", "2i", 0.3009, 0.9167, 0.6713], ["H", "2i", 0.3852, 0.878, 0.2341], ["Cu", "1a", 0, 0, 0], ["C", "2i", 0.0358, 0.7128, 0.4826], ["C", "2i", 0.0791, 0.6925, 0.2463], ["C", "2i", 0.2489, 0.8575, 0.5511], ["C", "2i", 0.2921, 0.837, 0.3093], ["C", "2i", 0.3414, 0.2803, 0.2024], ["C", "2i", 0.3843, 0.9225, 0.4647], ["C", "2i", 0.4661, 0.2575, 0.0567], ["O", "2i", 0.1182, 0.167, 0.1952], ["O", "2i", 0.3255, 0.6388, 0.9471], ["O", "2i", 0.3416, 0.1243, 0.9485], ["O", "2i", 0.461, 0.4013, 0.3151]], "relaxed_in": "r²SCAN+rVV10", "starting_structure": "a measured one from the Crystallography Open Database"}, "values": {"curie_temperature_K": null, "mean_field_temperature_K": null, "curie_weiss_temperature_K": -0.46, "model_keeps_the_order": false, "magnon_bandwidth_meV": null, "mean_spins_with_what_they_induce_μB": {"Cu": 1.0}, "chief_couplings": [{"pair": "Cu–Cu", "distance_Å": 3.59, "neighbours": 2, "J_meV": -0.06}]}, "ground_state": {"method": "r²SCAN+rVV10", "program": "dft", "energy_above_hull_meV_per_atom": 193, "magnetic_order": "ferromagnetic", "kind_of_order_is_decided_in_this_method": false}, "notes_on_the_results": {"notes": ["They are fitted to E = −Σ J e·e over pairs of unit vectors, so a positive J favours parallel spins. There are 3 couplings, out to 10.1 Å, which take in those of longer bonds. Of the couplings, 2 are too small to tell from none, and taken as none. The fit has no separate term for one bond within that reach, at 7.17 Å, so its coupling is either missing or taken in by others. The fit misses the energies by 0.00 meV per spin, where those energies span 0.12 meV per spin. One of the orders lies 0.12 meV per spin below the calculated order.", "All of one atom's couplings add up to: Cu −0.12 meV.", "Cooled in UppASD, the model ends in a spiral or canted state, 0.12 meV per spin below this order. In that state the Cu–Cu pairs at 3.59 Å that are parallel in this order have a mean cosine of −1.00.", "In a classical Monte Carlo (UppASD) it is disordered even at a twenty-fifth of the 0.46 K of mean field, so no ordering temperature or magnons are given. Its couplings of over a twentieth of the strongest join the spins only into chains.", "The remaining notes are on the crystal's structure and ground state.", "The magnetic order is undecided, since the lowest states are too close to rank with confidence."]}, "run_times": {"this_property": ["r²SCAN+rVV10 single point, 12 runs (70 atoms, spin-polarised): from 16 s (16 k-points) to 23 s (24 k-points) on 16 vCPUs (AMD EPYC), summing to 3.8 min.", "UppASD, classical Heisenberg Monte Carlo temperature scan with the model's ground state (1 spin and 1 coupling per cell, supercells of some thousands of spins): 19 s on 16 vCPUs (AMD EPYC).", "Together these used 66 vCPU-minutes."]}}